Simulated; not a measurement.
{"formula": "CaLaGe2", "space_group": "Amm2", "property": "plasma frequency and Fermi velocity", "method": {"name": "r²SCAN", "program": "The DFT code and BoltzTraP2 26.3.1", "known_error": "In our tests on 28 metals, its plasma frequencies missed the measured ones by 13% in the median and were mostly too high, most of all in the magnets Fe and FeSn, at 1.7 and 2.6 times the measured."}, "notes": ["BoltzTraP2 interpolated the bands from 335 irreducible k-points. The sums over the Fermi surface are at 300 K, without spin–orbit coupling. The plasma frequency is Drude's, unscreened. All electrons are taken to have one mean free path λ, which isn't calculated. Correlations that make electrons heavier are left out."], "structure": {"cell": {"a": 4.059, "b": 4.58, "c": 11.111}, "sites": [["Ca", "2a", 0, 0, 0], ["La", "2b", 0.5, 0, 0.2755], ["Ge", "2a", 0, 0, 0.7112], ["Ge", "2b", 0.5, 0, 0.5581]], "relaxed_in": "r²SCAN", "starting_structure": "a calculated one from the Alexandria database"}, "values": {"plasma_frequency_eV": 2.75, "rms_fermi_velocity_1e5_m_per_s": 3.35, "resistivity_times_mean_free_path_1e-16_ohm_m2": 23.7, "lowest_plasma_frequency_eV": 2.07, "highest_plasma_frequency_eV": 3.67, "resistivity_times_mean_free_path_along_best_axis_1e-16_ohm_m2": 14.8, "resistivity_times_mean_free_path_along_worst_axis_1e-16_ohm_m2": 36.0}, "ground_state": {"method": "r²SCAN", "program": "dft", "energy_above_hull_meV_per_atom": 44, "magnetic_order": "none"}, "notes_on_the_results": {"notes": ["The plasma frequency is 3.67 eV along a, 2.20 along c and 2.07 along b, with a root mean square of 2.75. On their own k-mesh, these sums have 0.66 states per eV and atom at the Fermi level.", "The resistivity times λ is 14.8 × 10⁻¹⁶ Ω m² along a, 32.1 along c and 36.0 along b, with a harmonic mean of 23.7."]}, "run_times": {"this_property": ["r²SCAN single point with band energies, 3 runs (4 atoms, 448 k-points): from 19 s (bands at 137 k-points) to 29 s (bands at 320 k-points) on 4 vCPUs (AMD EPYC), summing to 71 s.", "BoltzTraP2, band interpolation and Boltzmann transport, 2 runs (4 atoms, 3 bands): 3 s (137 irreducible k-points) and 3 s (335 irreducible k-points) on 4 vCPUs (AMD EPYC).", "Together these used 5.1 vCPU-minutes."]}}